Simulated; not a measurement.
{"formula": "CuOsBr6", "space_group": "C2/m", "property": "Bader charges", "method": {"name": "r²SCAN+U+rVV10 (U = 3 eV on Cu), with Bader's analysis of the density", "program": "our DFT code", "known_error": "In our tests on over 100 crystals, our DFT code's and VASP's mean charges of an element differed by 0.01 e in the median, and by about 0.3 e at most, in perchlorates, where our DFT code's match a calculation with all the electrons."}, "notes": ["A Bader charge is not an oxidation state: in a salt it's usually smaller, and in an alloy it also counts how the atoms share the space.", "Our own script averages the atoms' charges, and gives any maximum of the density on a bond between two like atoms of a non-metal or metalloid to those atoms.", "The values leave out spin–orbit coupling.", "The remaining notes are on the crystal's structure and ground state.", "The magnetic orders were compared without spin–orbit coupling, which is strong on Os, and can change which is lowest.", "r²SCAN+U+rVV10 can choose the wrong magnetic order, or give one to a crystal that really has none."], "caution": "The crystal's structure or ground state is in some doubt; see the notes after the results.", "values": {"mean_charges_e": {"Cu": 0.78, "Os": 1.11, "Br": -0.32}, "mean_basin_volumes_Å3": {"Cu": 12.7, "Os": 15.5, "Br": 31.2}}, "structure": {"cell": {"a": 6.59, "b": 10.792, "c": 7.227, "beta": 123}, "sites": [["Cu", "2a", 0, 0, 0], ["Os", "2c", 0, 0, 0.5], ["Br", "4i", 0.4386, 0, 0.7189], ["Br", "8j", 0.0028, 0.1557, 0.2432]], "relaxed_in": "r²SCAN+U+rVV10 (U = 3 eV on Cu)", "starting_structure": "a calculated one from the Alexandria database"}, "ground_state": {"method": "r²SCAN+U+rVV10", "program": "our DFT code", "energy_above_hull_meV_per_atom": 19, "magnetic_order": "antiferromagnetic"}, "notes_on_the_results": {"notes": ["The remaining notes are on the crystal's structure and ground state.", "The crystal's relaxation moved far from the starting structure.", "The crystal has moments on Os, which has no U, and in our tests on such compounds the gap in r²SCAN+U+rVV10 was typically a third of HSE06's."]}, "run_times": {"this_property": ["Our DFT code, r²SCAN+U+rVV10 single point with Bader charges (32 atoms, 48 k-points, spin-polarised): 69 s on 16 vCPUs (Intel Xeon)."]}}